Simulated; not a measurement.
{"formula": "NaLa(SeO4)2", "space_group": "P-1", "property": "spin–orbit splittings at the band edges", "method": {"name": "r²SCAN with spin–orbit coupling", "program": "dft", "known_error": "In our tests on 11 semiconductors with no atom heavier than tellurium, r²SCAN's split-off energies were typically 5% under the measured ones (in Carrier and Wei, arXiv:cond-mat/0403409), while its gaps are usually too narrow, and its spin splittings have had only one test against measurement (Sakano et al., arXiv:1205.3005)."}, "notes": ["The bands, and so the gap, were made self-consistent with spin–orbit coupling, with no atom moved.", "The crystal has an inversion, which with time reversal keeps every level twofold, so no band's spins are split.", "Coordinates of k are in the reciprocal axes of the conventional cell.", "The remaining notes are on the crystal's structure and ground state.", "The gap in r²SCAN is typically 20 to 30% too narrow, by our tests."], "caution": "The crystal's structure or ground state is in some doubt; see the notes after the results.", "values": {"r²SCAN_gap_without_the_coupling_eV": 4.56, "r²SCAN_gap_with_the_coupling_eV": 4.56, "valence_top_at": "zone-boundary point k = (0.5, −0.5, 0)", "conduction_bottom_at": "Γ", "valence_spin_splitting_meV": 0, "valence_spin_splitting_coefficient_α_eV_Å": 0, "conduction_spin_splitting_meV": 0, "conduction_spin_splitting_coefficient_α_eV_Å": 0}, "structure": {"cell": {"a": 6.675, "b": 7.19, "c": 7.44, "alpha": 81.03, "beta": 82.52, "gamma": 89.58}, "sites": [["Na", "2i", 0.0709, 0.1912, 0.2159], ["La", "2i", 0.3562, 0.6945, 0.3012], ["Se", "2i", 0.1331, 0.3146, 0.7176], ["Se", "2i", 0.4275, 0.7858, 0.7886], ["O", "2i", 0.0042, 0.8536, 0.3362], ["O", "2i", 0.0308, 0.5154, 0.2617], ["O", "2i", 0.2518, 0.2457, 0.8949], ["O", "2i", 0.2735, 0.7977, 0.9777], ["O", "2i", 0.2882, 0.7882, 0.6216], ["O", "2i", 0.3198, 0.3847, 0.5501], ["O", "2i", 0.4093, 0.0373, 0.2576], ["O", "2i", 0.4387, 0.4054, 0.1827]], "relaxed_in": "r²SCAN", "starting_structure": "a guess, made by putting other elements into another crystal's structure, and relaxing or resizing it with learned potentials"}, "ground_state": {"method": "r²SCAN", "program": "dft", "energy_above_hull_meV_per_atom": 6, "magnetic_order": "none"}, "notes_on_the_results": {"notes": ["Without the coupling, neither edge is a threefold level that lies clear of the other bands, so no split-off energy is given.", "The remaining notes are on the crystal's structure and ground state.", "The crystal lies 6 meV per atom above another structure of this formula, one built by analogy with a form of NaLaS₂O₈, in space group P-1 too but with its atoms arranged differently."]}, "run_times": {"this_property": ["r²SCAN+SOC single point with band energies (24 atoms, 36 k-points, with a search for the band edges over many further k-points): 24 s on 16 vCPUs (Intel Xeon)."]}}